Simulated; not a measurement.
{"formula": "K2Cu2ZrTe4", "space_group": "C222", "property": "relaxed structure and formation energy", "method": {"name": "r²SCAN+rVV10", "program": "dft"}, "notes": ["A learned potential took the relaxation's first steps, and DFT finished it. No distortion of lower symmetry was looked for, except any that an order of spins or orbitals brings, so the crystal may be unstable against one.", "The values with spin–orbit coupling rest on a further run, with no atom moved. All the others leave it out.", "The hull is built from a list of measured and predicted phases of these elements, in the same method. Most of those were relaxed by a learned potential and then loosely by DFT, which in a few left the potential's cell as it was.", "In our tests the cohesive energies of 22 transition metals missed by 0.4 eV per atom on average, and a compound carries its elements' errors in proportion.", "A label such as Cu1 counts that element's sites, in the structure's order.", "The formation energy is relative to bcc K, fcc Cu, ω-Zr (lower in r²SCAN+rVV10 than its usual form) and trigonal Te.", "r²SCAN+rVV10 puts Cu's and Ag's filled d levels too high, so such a compound's gap is typically 0.6 to 1.1 eV too narrow, and can close."], "structure": {"cell": {"a": 6.124, "b": 14.365, "c": 6.12}, "sites": [["K", "4k", 0.25, 0.25, 0.2444], ["Cu", "2a", 0, 0, 0], ["Cu", "2c", 0.5, 0, 0.5], ["Zr", "2b", 0, 0.5, 0], ["Te", "8l", 0.2391, 0.1062, 0.7389]], "relaxed_in": "r²SCAN+rVV10", "before_relaxation": {"source": "a calculated one, made by putting other elements into a structure from the Materials Project or the Crystallography Open Database and relaxing it with the learned potential PET-OMat", "space_group": "C222", "cell": {"a": 6.219, "b": 14.509, "c": 6.214}, "sites": [["K", "4k", 0.25, 0.25, 0.2414], ["Cu", "2a", 0, 0, 0], ["Cu", "2c", 0.5, 0, 0.5], ["Zr", "2b", 0, 0.5, 0], ["Te", "8l", 0.2411, 0.1051, 0.7404]]}}, "values": {"formation_energy_eV_per_atom": -0.854, "energy_above_hull_meV_per_atom": 14, "cohesive_energy_eV_per_atom": 3.75, "band_gap_eV": 1.33, "gap_is_direct": false, "least_direct_gap_eV": 1.47, "density_g_per_cm3": 4.98, "volume_Å3_per_atom": 29.91, "magnetic_order": "none", "formation_energy_with_spin_orbit_eV_per_atom": -0.848, "band_gap_with_spin_orbit_eV": 1.32, "least_direct_gap_with_spin_orbit_eV": 1.45, "dimensions_of_bonding": 3, "is_polar": false, "nearest_neighbours_Å": {"Cu–Te": 2.65, "Zr–Te": 2.73, "K–Te": 3.64}, "neighbours": {"K": "8 Te at 3.64 to 3.75 Å [KTe₈ cube]", "Cu1": "4 Te at 2.65 Å and 2 Zr at 3.06 Å [CuTe₄ tetrahedron, angles 106 to 113°]", "Cu2": "4 Te at 2.65 Å and 2 Zr at 3.06 Å [CuTe₄ tetrahedron, angles 106 to 113°]", "Zr": "4 Te at 2.73 Å and 4 Cu at 3.06 Å [ZrTe₄ tetrahedron]", "Te": "2 Cu at 2.65 Å, 1 Zr at 2.73 Å and 4 K at 3.64 to 3.75 Å"}, "lowest_mixture_of_other_formulas": [{"formula": "KCuZrTe3", "space_group": "P2_1/m", "share_of_atoms": 0.5, "formation_energy_eV_per_atom": -0.944, "structure_is_from": "Alexandria"}, {"formula": "K3Cu4Te4", "space_group": "Pbam", "share_of_atoms": 0.306, "formation_energy_eV_per_atom": -0.605, "structure_is_by_analogy": true}, {"formula": "K2ZrTe3", "space_group": "P2_1/m", "share_of_atoms": 0.167, "formation_energy_eV_per_atom": -1.216, "structure_is_from": "OQMD"}, {"formula": "Cu", "share_of_atoms": 0.028}], "energy_above_that_mixture_meV_per_atom": 6}, "notes_on_the_results": {"notes": ["Through its 4 Te, each Cu shares edges with 2 Zr, and corners with 4 Cu (Cu–Te–Cu 110°). Through its 4 Te, Zr shares edges with 4 Cu. That count leaves out K.", "The crystal lies 14 meV per atom above another structure of this formula, one from Alexandria in space group C2/m. That structure has a formation energy of −0.868 eV per atom and 27.9 Å³ per atom, and is listed with 9 atoms in its primitive cell. On its own mesh of k-points, that structure's gap is zero in r²SCAN+rVV10.", "The relaxed crystal is itself among the listed phases, one from OQMD.", "No moments survive from a start with parallel spins.", "The band gap is indirect, from the zone-boundary point k = (0, 0, 0.5) to the zone-boundary point k = (0, 1, 0). The least direct gap lies at the zone-boundary point k = (0, 0, 0.5). Here k is in the reciprocal axes of the conventional cell."], "on_the_method": {"known_error": "On compounds with a large volume per atom in our tests, it missed measured formation enthalpies by 0.06 eV per atom and volumes by 1.7% on average. Its competing phases and elements may have used any of our builds. Put on one zero, their energies agreed within 0.13 meV per atom in nine of ten, but about one magnetic run in fifty ended in another state."}}, "run_times": {"relaxation_and_ground_state": ["The learned potential PET-MAD, first guess at the structure, which DFT may not use (9 atoms): 11 s on 4 vCPUs (Intel Xeon).", "r²SCAN+rVV10 single point, 3 runs (9 atoms): from 16 s (36 k-points, spin-polarised) to 25 s (36 k-points) on 4 vCPUs, summing to 61 s.", "r²SCAN+rVV10 relaxation (9 atoms, 36 k-points, 5 steps): 22 s on 4 vCPUs (Intel Xeon 6975P-C).", "r²SCAN+rVV10 single point with band energies, 3 runs (9 atoms, 36 k-points): from 10 s (bands at 16 k-points) to 33 s (bands at 64 k-points) on 4 vCPUs, summing to 60 s.", "r²SCAN+rVV10+SOC single point with band energies (9 atoms, 36 k-points, bands at 10 k-points): 1.9 min on 4 vCPUs (AMD EPYC 7R43).", "Together these used 18 vCPU-minutes."]}}